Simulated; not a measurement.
{"formula": "La4Ti9Si4O30", "space_group": "C2/m", "property": "band gap", "method": {"name": "HSE06, without phonons or spin–orbit coupling", "program": "dft", "known_error": "In our tests HSE06 and r²SCAN disagreed on which magnets are half-metals, as on Co₂MnSi and Co₂FeSi, and we have no test of one spin's gap against measurement."}, "notes": ["HSE06 exaggerates a metal's splitting of the spins, and can make a half-metal of one that really has no such gap, or no moments.", "The calculation keeps the crystal's symmetry, so it could miss a gap that needs orbitals or charges to order, or atoms to pair.", "The remaining notes are on the crystal's structure and ground state.", "r²SCAN+U can choose the wrong magnetic order, or give one to a crystal that really has none.", "A U can give moments to a compound with one d electron that really has none, as it does the metal SrVO₃, and VO₂, whose ions really pair."], "caution": "The crystal's structure or ground state is in some doubt; see the notes after the results.", "values": {"band_gap_eV": 0.0, "gap_of_one_spin_eV": 4.66, "sizes_of_the_largest_moments_within_atomic_spheres_μB": {"Ti": 0.7}}, "structure": {"cell": {"a": 13.599, "b": 5.757, "c": 15.194, "beta": 111.03}, "sites": [["La", "4i", 0.1081, 0, 0.815], ["La", "4i", 0.3888, 0, 0.8102], ["Ti", "2a", 0, 0, 0], ["Ti", "4i", 0.0953, 0, 0.3811], ["Ti", "4i", 0.4383, 0, 0.616], ["Ti", "8j", 0.1682, 0.2347, 0.6101], ["Si", "4i", 0.2407, 0, 0.1789], ["Si", "4i", 0.3689, 0, 0.0354], ["O", "4i", 0.0768, 0, 0.6339], ["O", "4i", 0.1158, 0, 0.1221], ["O", "4i", 0.2303, 0, 0.3804], ["O", "4i", 0.2798, 0, 0.6341], ["O", "4i", 0.2966, 0, 0.9265], ["O", "4i", 0.3039, 0, 0.1068], ["O", "4i", 0.4271, 0, 0.3851], ["O", "8j", 0.0382, 0.2511, 0.285], ["O", "8j", 0.0562, 0.2689, 0.9323], ["O", "8j", 0.1159, 0.2462, 0.4745], ["O", "8j", 0.2267, 0.2622, 0.76]], "relaxed_in": "r²SCAN+U (U = 1.4 eV on Ti)", "starting_structure": "a calculated one from the Materials Project"}, "ground_state": {"method": "r²SCAN+U", "program": "dft", "energy_above_hull_meV_per_atom": 0, "band_gap_eV": 0.0, "magnetic_order": "ferromagnetic", "kind_of_order_is_decided_in_this_method": false}, "notes_on_the_results": {"notes": ["It is a half-metal in HSE06: the minority spin has a gap of 4.66 eV, with the Fermi level about 3.7 eV above the gap's lower edge.", "In r²SCAN+U it is a half-metal too.", "The remaining notes are on the crystal's structure and ground state.", "The magnetic order is undecided, since the lowest states are too close to rank with confidence.", "The ground state's Fermi level lies about 1.3 eV above a gap of about 1.8 eV, with 4 electrons between them for every 47 atoms.", "The crystal comes out as a metal with its U, which suits insulators: a U favours moments, and an order of charges or orbitals that would open a gap can be missed."]}, "run_times": {"this_property": ["HSE06 single point with band energies, 2 runs (47 atoms, 30 k-points, bands at 8 k-points, spin-polarised): 34 to 35 min each on 32 vCPUs (AMD EPYC).", "PBEsol+U single point, 2 runs (47 atoms, 9 k-points, spin-polarised): 26 to 36 s each on 4 vCPUs (AMD EPYC).", "PBEsol+U search for the lowest filling of the orbitals (47 atoms, 9 k-points, spin-polarised, light settings): 9.0 min on 4 vCPUs (AMD EPYC).", "Together these used 38 vCPU-hours."]}}